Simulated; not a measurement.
{"formula": "Pd2VTe4", "space_group": "C2/m", "property": "band gap", "method": {"name": "HSE06, without phonons or spin–orbit coupling", "program": "dft", "known_error": "In our tests HSE06 left no gap in two magnets that are measured to have one of about 1 eV or more."}, "notes": ["The calculation keeps the crystal's symmetry, so it could miss a gap that needs orbitals or charges to order, or atoms to pair.", "The remaining notes are on the crystal's structure and ground state.", "r²SCAN can give a metal moments that are too large, or that the real one lacks, and can choose the wrong order."], "values": {"band_gap_eV": 0.0}, "structure": {"cell": {"a": 13.248, "b": 4.109, "c": 7.056, "beta": 120.3}, "sites": [["Pd", "4i", 0.2586, 0, 0.2803], ["V", "2a", 0, 0, 0], ["Te", "4i", 0.1186, 0, 0.4516], ["Te", "4i", 0.3751, 0, 0.0423]], "relaxed_in": "r²SCAN", "starting_structure": "a calculated one from the Alexandria database"}, "ground_state": {"method": "r²SCAN", "program": "dft", "energy_above_hull_meV_per_atom": 54, "band_gap_eV": 0.0, "band_gap_with_spin_orbit_eV": 0.0, "magnetic_order": "antiferromagnetic"}, "run_times": {"this_property": ["HSE06 single point with band energies (14 atoms, 48 k-points, bands at 9 k-points, spin-polarised): 1.8 min on 16 vCPUs (AMD EPYC).", "HSE06 single point with band energies (14 atoms, 48 k-points, bands at 9 k-points, spin-polarised): 72 s on 32 vCPUs (AMD EPYC).", "PBEsol+U single point, 6 runs (14 atoms, 8 k-points, spin-polarised): 7 to 14 s each on 4 vCPUs (AMD EPYC), summing to 62 s.", "PBEsol+U search for the lowest filling of the orbitals (14 atoms, 8 k-points, spin-polarised, light settings): 41 s on 4 vCPUs (AMD EPYC).", "Together these used 74 vCPU-minutes."]}}